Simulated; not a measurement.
{"formula": "ZrSnSeS3", "space_group": "Pmn2_1", "property": "lattice thermal conductivity", "of": {"temperature_K": 300}, "method": {"name": "the phonons' Boltzmann equation with three-phonon, four-phonon and isotope scattering, and wave-like tunnelling between branches, on forces from r²SCAN+rVV10", "program": "The DFT code, phono3py 4.13 and FourPhonon 1.3, with our own scripts for the force constants", "known_error": "In our test of r²SCAN+rVV10 near 300 K on 14 crystals of layers or chains, and none of molecules, it was typically a factor of 1.4 from the measured value, and mostly too high."}, "notes": ["Se and S are ordered here on sites with like surroundings, over which a real sample may mix them at random. The conductivity is the ordered model's. Scattering by disorder is left out, so the disordered alloy's may be several times lower, above all where it mixes unlike masses.", "The conductivity is a mean over directions, for the perfect lattice as it is at 0 K, whether or not that survives to this temperature.", "The force constants were fitted to the forces in 118 randomly displaced supercells, with Born charges found by perturbation theory with r²SCAN.", "Across weak bonds the value is the least sure: in three layered crystals, other random supercells moved it by 11 to 24%, and the ratio of the best direction to the worst by up to 37%.", "The strongest bonds set the cubic forces' share, which says little of a loosely held atom.", "The carriers' medians are weighted by the heat that each mode carries, and that of the free path needn't be the product of the other two. These medians follow whichever modes still carry the heat, so more scattering can raise them.", "The carriers' speed along a direction is only its part that way, and the figures that name no direction are of the mean.", "Branches are counted from the lowest at each wavevector.", "The phonons' mesh has 765 wavevectors, and a listed mode's share of the heat is that of all its equivalent wavevectors together. The modes nearest Γ also stand for the longer waves that the mesh misses, so their shares, and those of the lowest frequencies, depend on the mesh.", "Tunnelling between branches is in the conductivity, and is left out of the shares of the heat and of the medians.", "Wavevectors q are in the reciprocal axes of the conventional cell.", "The values leave out spin–orbit coupling."], "caution": "Some of these results are doubtful; see the notes after them.", "structure": {"cell": {"a": 3.7, "b": 6.507, "c": 12.041}, "sites": [["Zr", "2a", 0, 0.0716, 0], ["Sn", "2a", 0, 0.4187, 0.4822], ["Se", "2a", 0, 0.4083, 0.8558], ["S", "2a", 0, 0.0767, 0.3732], ["S", "2a", 0, 0.7301, 0.1083], ["S", "2a", 0, 0.7543, 0.6104]], "relaxed_in": "r²SCAN+rVV10", "starting_structure": "a calculated one from the Open Quantum Materials Database"}, "values": {"conductivity_W_per_m_K": 2.9, "conductivity_by_axis_W_per_m_K": {"a": 4.6, "b": 3.1, "c": 0.88}, "isotopically_pure_conductivity_W_per_m_K": 2.9, "conductivity_in_100_nm_grains_W_per_m_K": 2.0, "conductivity_by_axis_within_one_100_nm_grain_W_per_m_K": {"a": 3.5, "b": 2.0, "c": 0.56}, "frequency_below_which_heat_is_carried_in_100_nm_grains_cm-1": {"50%": 53, "90%": 107}, "percent_of_heat_by_the_lowest_three_branches_in_100_nm_grains": 31, "lattice_thermal_diffusivity_mm2_per_s": 1.8, "isochoric_heat_capacity_MJ_per_m3_K": 1.59, "heat_carriers": {"median_free_path_nm": 36, "median_speed_km_per_s": 2.7, "median_lifetime_ps": 12, "percent_of_heat_capacity_that_carries_half_the_heat": 1.1}, "heat_carriers_along_the_best_direction": {"median_speed_km_per_s": 2.8, "median_lifetime_ps": 8.1, "percent_of_heat_capacity_that_carries_half_the_heat": 0.8}, "heat_carriers_along_the_worst_direction": {"median_speed_km_per_s": 1.4, "median_lifetime_ps": 29, "percent_of_heat_capacity_that_carries_half_the_heat": 0.14}, "frequency_below_which_heat_is_carried_cm-1": {"50%": 39, "90%": 95}, "percent_of_heat_by_frequency_cm-1": {"0 to 20": 15, "20 to 40": 39, "40 to 60": 13, "60 to 80": 16, "80 to 100": 9, "100 to 120": 3, "120 to 140": 1, "over 140": 4}, "percent_of_heat_by_branch": {"1": 14, "2": 15, "3": 8, "4": 15, "5": 9, "6": 5, "7 to 36": 34}, "modes_that_carry_the_most_heat": [{"branch": 4, "at": "q = (0, 1/9, 1/5)", "equivalent_wavevectors": 4, "frequency_cm-1": 29, "speed_km_per_s": 4.4, "lifetime_ps": 33, "percent_of_heat": 3.0}, {"branch": 4, "at": "q = (1/17, 0, 1/5)", "equivalent_wavevectors": 4, "frequency_cm-1": 31, "speed_km_per_s": 5.1, "lifetime_ps": 25, "percent_of_heat": 2.9}, {"branch": 4, "at": "q = (1/17, 1/9, 1/5)", "equivalent_wavevectors": 8, "frequency_cm-1": 39, "speed_km_per_s": 4.3, "lifetime_ps": 18, "percent_of_heat": 2.7}, {"branch": 3, "at": "q = (0, 1/9, 0)", "equivalent_wavevectors": 2, "frequency_cm-1": 27, "speed_km_per_s": 4.7, "lifetime_ps": 36, "percent_of_heat": 2.1}, {"branch": 4, "at": "q = (1/17, 0, 0)", "equivalent_wavevectors": 2, "frequency_cm-1": 30, "speed_km_per_s": 5.2, "lifetime_ps": 26, "percent_of_heat": 1.8}, {"branch": 2, "at": "q = (1/17, 0, 0)", "equivalent_wavevectors": 2, "frequency_cm-1": 15, "speed_km_per_s": 2.8, "lifetime_ps": 91, "percent_of_heat": 1.8}, {"branch": 2, "at": "q = (1/17, 1/9, 1/5)", "equivalent_wavevectors": 8, "frequency_cm-1": 25, "speed_km_per_s": 2.8, "lifetime_ps": 27, "percent_of_heat": 1.7}, {"branch": 2, "at": "q = (1/17, 0, 1/5)", "equivalent_wavevectors": 4, "frequency_cm-1": 16, "speed_km_per_s": 2.5, "lifetime_ps": 58, "percent_of_heat": 1.7}], "heat_capacity_weighted_anharmonic_linewidth_percent_of_frequency": 5.7, "cubic_forces_at_classical_thermal_displacements_percent_of_harmonic": 18, "four_phonon_percent_of_heat_carrying_phonons_scattering": 13, "tunnelling_percent_of_conductivity": 7}, "ground_state": {"method": "r²SCAN+rVV10", "program": "dft", "energy_above_hull_meV_per_atom": 79, "magnetic_order": "none"}, "notes_on_the_results": {"notes": ["The conductivity would be 17% higher without four-phonon scattering, and 3% lower in the relaxation-time approximation.", "Our own correction for the longest sound waves, which phono3py's mesh samples poorly, gives 10% of the conductivity.", "The grains' walls are taken to scatter every phonon. The conductivity in grains includes 0.20 W/(m K) of tunnelling, which was calculated again with the walls' scattering added to the modes' widths. The values by axis within one grain include tunnelling.", "Tunnelling isn't calculated again for the mean values without four-phonon scattering and with one isotope of each element, but is held at 0.20 W/(m K).", "By the fitted force constants, the lowest optical mode at Γ is 22 cm⁻¹, moving the atoms mostly along b, with 34% of its kinetic energy on Sn, 24% on Zr, 23% on S and 19% on Se; and the lowest mode of the waves that double the cell, at q = (0, 0, 1/2), is 16 cm⁻¹, moving the atoms mostly along b, with 33% of its kinetic energy on Sn, 25% on Zr, 23% on S and 19% on Se. Under 40 cm⁻¹ the fit can be off by tens of cm⁻¹, and can hide a weak instability. A mode can be low because its atoms are heavy, so these shares needn't show which atom is held most loosely.", "At 300 K its phonons are strongly damped. Heat then also shifts their frequencies, which is left out, and can change the value by a third or more.", "A separate calculation of its harmonic spectrum, by frozen waves, found no imaginary mode at its own wavevectors.", "The remaining notes are on the crystal's structure and ground state.", "In r²SCAN+rVV10, a gap as narrow as this crystal's is often half the real one, or less."]}, "run_times": {"this_property": ["Drawing of randomly displaced supercells: 1 s on 4 vCPUs (AMD EPYC).", "r²SCAN+rVV10 single point, 122 runs: from 9 s (36 atoms, 24 k-points) to 93 s (60 atoms, 14 k-points) on 16 vCPUs, summing to 44 min.", "r²SCAN DFPT permittivity and Born charges with their ground state (12 atoms, 80 k-points, 416-point k-mesh for the density and further k-points of its own for the field's response): 82 s on 16 vCPUs (AMD EPYC).", "phono3py and FourPhonon, phonon Boltzmann transport with three-phonon scattering and randomly sampled four-phonon processes, after a fit of force constants to given forces (12 atoms, 765 three-phonon q-points): 3.2 min on 16 vCPUs (AMD EPYC).", "Together these used 13 vCPU-hours."]}}